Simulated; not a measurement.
{"material": "A monolayer of TaOBrI (Br above, I below), of NbOI₂'s type", "series": ["Monolayers of NbOI₂'s type, with X, Br and I (Br above, I below): the element X changes", "Monolayers of NbOI₂'s type, with Ta, X and I (X above, I below): the element X changes"], "method": "Plane-wave PAW DFT in VASP, with static nuclei and a dipole correction, for a free-standing layer. It's relaxed in r²SCAN+rVV10 at 700 eV and 8×6 k-points, and everything is relaxed again in each of r²SCAN, PBEsol and LDA. The polar form's lattice is relaxed. HSE06 gives single points on the r²SCAN+rVV10 structures, at 450 eV and 6×4 k-points. Levels are generalised Kohn–Sham ones, on the mesh and the lines of symmetry, or for HSE06 on its mesh and at the main method's edges and valleys. Spin–orbit coupling is left out unless it's named, and starts with spin were tried in r²SCAN+rVV10. The layer's type of structure is assumed, and it may never have been made in that form. The polar form is tested by shaking it and relaxing it again without symmetry, in one cell. A reversal is the same in every cell, on the polar form's lattice. Its path is a climbing-image elastic band without symmetry, by way of the lowest of several forms that lie midway between the polarities. Any other of those that lies under that band's top gets a band too, and the lowest top, to within 1%, is the barrier. It's tested for a lower way beside it, by its curvatures or, if it's a midway form, by a shake. HSE06's barrier is only the highest of its energies at the summits and wells of r²SCAN+rVV10's path, and not its own saddle's. Real layers switch by nuclei and moving walls, so the barrier gives no coercive field or Curie temperature. The FFT grids are set by hand, so that compared runs share them, and VASP warns wherever one is under its accurate size.", "definitions": "The layer has metal–oxygen chains along x, which halogens bridge along y, in a rectangular cell of 8 atoms. Its polar shift is the metals' along x, from midway between their oxygens. The pairing is the difference between the long and short metal–metal distances along y. The polarisation is the dipole per area, from Berry phases on the straight way from no shift, and the effective charge is a metal's share of that dipole over the shift. The potential's step is the electrostatic potential in the vacuum above less that below, and so is positive where the dipole points up. An electron's vacuum level is that much higher below than above.", "known_errors": ["Against measurements, r²SCAN+rVV10's mean absolute error, as a share of their mean, is 0.4% for lattice constants (16 values; 8% in changes between like cases, with 15 of 16 the right way; mark met); 21% for polar displacements in the types of NbOI₂ and CuInP₂S₆ (8 values, mostly too low; 33% in changes between like cases, with 5 of 5 the right way; mark missed); 5% for the metals' pairing in NbOI₂'s type (3 values, mostly too high; 16% in changes between like cases, with 3 of 3 the right way; mark met); and it's right on whether one cell is polar, antipolar or centred for 17 of 17 compounds (mark met). The marks are our own, and were set beforehand. Nearly all those measurements are of bulk crystals, and some at room temperature. They don't include the lattices of SnS, SnSe, GeS or GeSe, on which the methods differ far more.", "Polarisations and barriers weren't checked against measurements. In an early sample of these monolayers, r²SCAN+rVV10's barriers differ from the RPA's by 4.6% (4 cases, mostly above, and 8% at worst). A barrier depends steeply on the lattice. Repeats with other shakes and four times the search found no lower form, and moved the relaxed barriers by up to 0.2 meV a cell in SnS, GeSe and In₂Se₃, and 2.5 meV (0.9%) in CuInP₂S₆.", "In an early sample, Quantum ESPRESSO differs from VASP by 0.1% (2 cases, mostly below, and 0.8% at worst) in the polarisation, and 3.0% (2 cases, and 47% at worst) in the barrier. Each such percentage is the sum of the differences' sizes over the sum of the values'. A later case can differ by more than the sample's worst.", "Band edges and gaps weren't checked against measurements. These methods' gaps, HSE06's included, are usually under a free layer's quasiparticle gap."], "verdict": {"r²SCAN+rVV10": "It has no polar well of 0.1 meV a cell or more.", "r²SCAN": "It has no polar well of 0.1 meV a cell or more.", "PBEsol": "It has no polar well of 0.1 meV a cell or more.", "LDA": "It has no polar well of 0.1 meV a cell or more.", "methods_agree_on_whether_it_has_a_stable_polar_form": "yes"}, "form_relaxed_from_a_polar_start": {"r²SCAN+rVV10": {"lattice_A": [3.852, 7.21], "thickness_A": 4.43, "polar_shift_A": 0.001, "pairing_A": 1.192}, "r²SCAN": {"lattice_A": [3.859, 7.247], "thickness_A": 4.42, "polar_shift_A": 0.0, "pairing_A": 1.204}, "PBEsol": {"lattice_A": [3.853, 7.183], "thickness_A": 4.39, "polar_shift_A": 0.0, "pairing_A": 1.149}, "LDA": {"lattice_A": [3.832, 7.123], "thickness_A": 4.36, "polar_shift_A": 0.0, "pairing_A": 1.128}, "r²SCAN+rVV10_bonds_A": ["Ta: 2 O at 1.93, 1 Br at 2.59, 1 Br at 2.71, 1 I at 2.76, 1 I at 2.85"], "potential's_step_V": {"r²SCAN+rVV10": -0.609, "r²SCAN": -0.614, "PBEsol": -0.559, "LDA": -0.562, "HSE06": -0.61}, "gap_eV": {"r²SCAN+rVV10": 1.191, "r²SCAN": 1.184, "PBEsol": 0.862, "PBEsol with spin–orbit coupling": 0.824, "LDA": 0.834, "HSE06": 1.81}, "valence_and_conduction_edges_against_the_vacuum_above_eV": {"r²SCAN+rVV10": [-5.766, -4.575], "r²SCAN": [-5.755, -4.571], "PBEsol": [-5.433, -4.571], "PBEsol with spin–orbit coupling": [-5.418, -4.595], "LDA": [-5.62, -4.786], "HSE06": [-6.154, -4.344]}, "their_places": {"r²SCAN+rVV10": ["X", "Y"], "PBEsol with spin–orbit coupling": ["0.09 of the way from X to S", "Y"], "HSE06": ["X", "Y"]}}, "other_forms'_energies_on_that_lattice_meV_per_cell": {"with no polar shift": {"r²SCAN+rVV10": 0.0, "r²SCAN": 0.01, "PBEsol": 0.0, "LDA": 0.0}, "with the cell's two metals shifted opposite ways": {"r²SCAN+rVV10": "relaxes to no shift", "r²SCAN": "relaxes to no shift", "PBEsol": "relaxes to no shift", "LDA": "relaxes to no shift"}}, "other_forms'_energies_on_their_own_lattices_meV_per_cell": {"with no polar shift": {"r²SCAN+rVV10": 0.0, "r²SCAN": 0.01, "PBEsol": 0.0, "LDA": 0.0}, "with the cell's two metals shifted opposite ways": {"r²SCAN+rVV10": "relaxes to no shift", "r²SCAN": "relaxes to no shift", "PBEsol": "relaxes to no shift", "LDA": "relaxes to no shift"}}, "other_forms_in_larger_cells": {"search": "The learned potential PET-MAD relaxed 96 shaken starts in cells of 1×1, 2×1 and 1×2, on the polar form's lattice. It found no other form lower than 10 meV an atom above the polar one."}, "r²SCAN+rVV10_structure_relaxed_from_a_polar_start": {"cell_A": [[3.8525, 0.0, 0.0], [0.0, 7.2105, 0.0], [0.0, 0.0, 19.0]], "fractional_positions": {"Ta": "0.0130 0.7913 0.5052; 0.0130 0.2087 0.5052", "O": "0.5129 0.7834 0.5055; 0.5129 0.2166 0.5055", "Br": "0.0129 0.0000 0.6165; 0.0129 0.5000 0.5955", "I": "0.0129 0.0000 0.3835; 0.0128 0.5000 0.4037"}}, "run_times": ["r²SCAN+rVV10 relaxation in VASP, 5 runs (8 atoms): 413 to 1,995 s each on 16 vCPUs (AMD EPYC).", "r²SCAN+rVV10 single point and bands in VASP (8 atoms): 343 s on 32 vCPUs (Intel Xeon).", "r²SCAN+rVV10 relaxation in VASP, 3 runs (8 atoms): 957 to 1,608 s each on 32 vCPUs (AMD EPYC, Intel Xeon).", "r²SCAN relaxation in VASP, 3 runs (8 atoms): 225 to 1,534 s each on 16 vCPUs (AMD EPYC, Intel Xeon).", "r²SCAN single point and bands in VASP (8 atoms): 527 s on 32 vCPUs (Intel Xeon).", "r²SCAN relaxation in VASP, 3 runs (8 atoms): 1,071 to 1,135 s each on 32 vCPUs (AMD EPYC).", "PBEsol relaxation in VASP, 6 runs (8 atoms): 158 to 1,168 s each on 16 vCPUs (AMD EPYC, Intel Xeon).", "PBEsol single point and bands in VASP (8 atoms): 221 s on 32 vCPUs (AMD EPYC).", "PBEsol single point and bands with spin–orbit coupling in VASP (8 atoms): 1,234 s on 32 vCPUs (AMD EPYC).", "LDA relaxation in VASP, 6 runs (8 atoms): 111 to 1,308 s each on 16 vCPUs (AMD EPYC, Intel Xeon).", "LDA single point and bands in VASP (8 atoms): 225 s on 32 vCPUs (AMD EPYC).", "HSE06 single point in VASP (8 atoms): 1,217 s on 32 vCPUs (AMD EPYC).", "r²SCAN+rVV10 single points with spin in VASP (8 atoms): 1,052 s on 16 vCPUs (AMD EPYC).", "a search for other forms with the learned potential PET-MAD (16 atoms): 92 s on 16 vCPUs (AMD EPYC)."]}